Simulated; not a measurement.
{"stack_from_the_bottom_up": "Mo(110) | 15 atomic planes of N-terminated TiN(111) | Mo(110)", "subject": "The electrical resistance and the adhesion of a thin crystalline layer between two conductors, as at the floor of a via in a chip's wiring.", "series": ["Conductors on both sides of 15 atomic planes of N-terminated TiN(111) (what changes is the conductor, and with it the match of the lattices)", "Films of N-terminated TiN(111) between two crystals of Mo(110) (what changes is the film's thickness)"], "method": {"structure": "Plane-wave PAW r²SCAN in our DFT code, at 0 K, with a smooth cutoff centred on 510 eV and no spin–orbit coupling. The slab has 233 atoms and 70 Å², with vacuum beyond it and a dipole correction. Its crystals share one plane lattice, at which each bulk was relaxed along the normal. Each lead's outer planes keep that bulk's spacing, and the upper ones move as one block. The rest was relaxed with 12 k-points in the plane and 0.2 eV of Gaussian smearing, without spin.", "search": "The learned potentials PET-MAD-XS and PET-MAD proposed forms, in 585 relaxations and short anneals. Those varied each crystal's translation and twin, and the number of each lead's atoms at its face (by whole formula units), which come from or go to its bulk. 2 of 2 independent searches ended within 0.01 J/m² of PET-MAD's lowest. r²SCAN relaxed 1 form, and the lowest that kept both leads' crystals whole is given. The faces, their terminations and orientation, and the repeat were chosen, and not searched. The interfaces were kept sharp, so mixing and reaction weren't tried.", "resistance": "Landauer transmission at zero bias between two semi-infinite perfect crystals, from plane-wave PAW DFT in our DFT code, in r²SCAN, PBEsol and LAK (the meta-GGA of Lebeda, Aschebrock and Kümmel), all on one structure. The junction's potential comes from a slab of 333 atoms, with about 15 Å or more of each crystal, k-points that span 38 Å or more, a Gaussian smearing of 0.1 eV and no search for lower electronic states. Each crystal's potential comes from a bulk run of its own. The plane waves fade out smoothly around 510 eV in r²SCAN, 480 eV in PBEsol and 570 eV in LAK. The conductance per area, G, is averaged over the electrons' energies at 300 K, with the atoms at rest, and is summed over 74 inequivalent k-points in r²SCAN, on a fixed mesh of 18×8. With G₁ and G₂ the perfect crystals' ballistic conductances, the specific resistance is 1/G − (1/G₁ + 1/G₂)/2, a formula that takes the arriving electrons' directions to be randomised. 1 fΩ m² is 10⁻¹⁵ Ω m².", "adhesion": "The work of adhesion parts two materials. A bare lead is left with a perfect, pure face, for which any atoms come from or go to its bulk, and a film stays on its other side. The stack has the same layers from both ends, so only its upper side was parted. Each half keeps the stack's plane lattice, and was shaken and relaxed by r²SCAN, with no search for reconstructions. The energies are single points with 26 k-points and 0.15 eV of smearing, extrapolated to none, each with a search for lower electronic states, which tries other magnetic orders in r²SCAN only. PBEsol and RPBE use r²SCAN's structures, scaled evenly to their own mean volume of the two leads."}, "checks_and_errors": {"resistance": "This method missed its lab check. On sharp joins of 27 pairs of elemental metals, the main method differed from the resistances measured in cold, mostly sputtered multilayers by a factor of 1.8 on average, with 16 too high, and several off by over threefold. A magnet counted by a quarter of the sum of its two spins' resistances. Without the 4 pairs that mix most in those samples the mean factor was 1.6. Where two pairs' measurements differ by over 75%, it ordered them rightly 83% of the time. Through a layer of h-BN it was many orders of magnitude under the one measurement, whose transferred sheet may not have been in clean contact. We found no usable measurement for a conducting liner, a residue or a compound's join. As a second code, SIESTA with TBtrans repeated 88 of our smaller junctions in PBEsol, on the same structures and by the same formula. Of those, 53 had a liner or residue, and 81 were drawn at random. It gave no result on 2 more. It hadn't finished 2 more. Our DFT code's whole resistance differed from SIESTA's by a median 1.9%, and by at most 17%.", "adhesion": "Works of adhesion missed our lab check, on 12 similar pairs, nearly all with Cu. Clean cells at 0 K differed from the measurements, most of which were made hot, by 99% of their size on average (10 too high).", "our_tests_of_these_stacks": "In 12 stacks, longer leads with refined k-points moved the resistance by under 4%, but by 9% through graphene. In eight, denser k-points moved the work by under 1%. Relaxing 4 Å more of each lead moved the work by up to 3%, and the resistance by up to 4% in six joins and by 5, 9 and 21% through three crystalline films. In 11 such stacks drawn at random, a search of twice the effort from another seed found a form over 0.01 J/m² lower once, by 0.08 J/m². The match matters more: Mo(001) | TiN(001) | Mo(001) had about three times the resistance and twice the adhesion with Mo[100] along TiN[110], atom for atom, as with their cube axes aligned, at 8:9 cells.", "limits": "The film has no vacancies or grain boundaries, and its atoms are at rest, so it lacks a real film's own resistivity, and its resistance needn't rise with its thickness. A real liner is often amorphous, off its formula or oxidised. A small repeat has no widely spaced misfit dislocations, and fixes the crystals' orientation and strain."}, "layers_in_r²SCAN": {"lower Mo": {"crystal": "bcc", "surface_cells": 10, "principal_strains_in_the_plane_percent": [0.2, -0.4], "strain_along_the_normal_percent": 0.1}, "TiN": {"crystal": "rock salt", "surface_cells": 9, "principal_strains_in_the_plane_percent": [0.9, -0.5], "height_from_its_lowest_atom_to_its_highest_A": 17.14, "mean_and_largest_distance_of_an_atom_from_its_crystal's_site_A": [0.02, 0.09], "least_angle_between_its_closest_rows_of_metal_atoms_and_those_of_the_crystal_below_deg": 0}, "upper Mo": {"crystal": "bcc", "surface_cells": 10, "principal_strains_in_the_plane_percent": [0.2, -0.4], "strain_along_the_normal_percent": 0.1, "least_angle_between_its_closest_rows_of_metal_atoms_and_those_of_the_crystal_below_deg": 0}, "atoms_added_to_the_lower_and_the_upper_lead's_perfect_face": [-1, -1]}, "resistance": {"by_method": {"r²SCAN": {"specific_resistance_fOhm_m2": 2.23, "conductance_per_fOhm_m2": 0.3219, "perfect_crystal's_ballistic_conductance_per_fOhm_m2": 1.14, "percent_of_channels_reflected": 71.9, "change_in_the_resistance_on_every_other_k_point_percent": 2.2}, "PBEsol": {"specific_resistance_fOhm_m2": 2.15, "conductance_per_fOhm_m2": 0.335, "perfect_crystal's_ballistic_conductance_per_fOhm_m2": 1.19, "percent_of_channels_reflected": 71.9, "change_in_the_resistance_on_every_other_k_point_percent": 2.8}, "LAK": {"specific_resistance_fOhm_m2": 2.32, "conductance_per_fOhm_m2": 0.3102, "perfect_crystal's_ballistic_conductance_per_fOhm_m2": 1.11, "percent_of_channels_reflected": 71.9, "change_in_the_resistance_on_every_other_k_point_percent": 2.7}}, "range_across_methods_as_percent_of_their_mean": 7.7, "what_it_adds_to_a_via_of_10_by_10_nm_in_r²SCAN_ohm": 22.3}, "adhesion": {"TiN | upper Mo": {"work_of_adhesion_J_m2": {"r²SCAN": 4.58, "PBEsol": 5.56, "RPBE": 3.85}, "work_functions_of_the_parted_faces_in_r²SCAN_eV": {"lower half": 6.81, "upper half": 4.54}}}, "with_copper_for_comparison": {"Cu(111) | 15 atomic planes of N-terminated TiN(111) | Cu(111)": {"specific_resistance_fOhm_m2": {"r²SCAN": 2.87, "PBEsol": 2.48, "LAK": 3.1}, "work_of_adhesion_J_m2": {"r²SCAN": 1.85, "PBEsol": 2.17, "RPBE": 0.94}}}, "bonds_and_charges_in_r²SCAN": {"lower Mo | TiN": {"spacing_of_the_two_first_layers_A": 1.24, "their_ranges_of_heights_A": [0.05, 0.05], "pairs_of_the_two_materials": {"Mo-N": {"shortest_A": 2.08, "within_2.59_A": {"per_nm2": 38.5, "mean_A": 2.13}}, "Mo-Ti": {"shortest_A": 2.91, "within_3.48_A": {"per_nm2": 38.5, "mean_A": 3.02}}}, "atoms_at_the_interface": {"lower Mo": {"Mo": {"atoms": 9, "mean_bader_charge_e": 0.75}}, "TiN": {"N": {"atoms": 9, "mean_bader_charge_e": -1.67}}}}, "TiN | upper Mo": {"spacing_of_the_two_first_layers_A": 1.24, "their_ranges_of_heights_A": [0.05, 0.05], "pairs_of_the_two_materials": {"N-Mo": {"shortest_A": 2.08, "within_2.59_A": {"per_nm2": 38.5, "mean_A": 2.13}}, "Ti-Mo": {"shortest_A": 2.91, "within_3.48_A": {"per_nm2": 38.5, "mean_A": 3.02}}}, "atoms_at_the_interface": {"TiN": {"N": {"atoms": 9, "mean_bader_charge_e": -1.67}}, "upper Mo": {"Mo": {"atoms": 9, "mean_bader_charge_e": 0.75}}}}, "the leads' deeper relaxed planes": {"lower Mo": {"Mo": {"atoms": 20, "mean_bader_charge_e": 0.01}}, "upper Mo": {"Mo": {"atoms": 20, "mean_bader_charge_e": 0.02}}}, "net_bader_charge_e_per_nm2": {"lower Mo": 9.8, "TiN": -19.6, "upper Mo": 9.8}}, "structure": {"about": "The relaxed slab. Its first 20 atoms and its next 20 are perfect crystal, which the lower and the upper lead continue.", "cell_A": [[5.2111, 0.0, 0.0], [-2.4472, 13.4455, 0.0], [0.0, 0.0, 51.0]], "atoms_A": [["Mo", -1.958, 10.756, 8.73], ["Mo", 0.403, 12.101, 8.73], ["Mo", 0.0, 0.0, 8.73], ["Mo", 2.361, 1.345, 8.73], ["Mo", -0.489, 2.689, 8.73], ["Mo", 1.871, 4.034, 8.73], ["Mo", -0.979, 5.378, 8.73], ["Mo", 1.382, 6.723, 8.73], ["Mo", -1.468, 8.067, 8.73], ["Mo", 0.892, 9.412, 8.73], ["Mo", -0.533, 10.084, 6.5], ["Mo", 1.828, 11.429, 6.5], ["Mo", -1.022, 12.773, 6.5], ["Mo", 3.786, 0.672, 6.5], ["Mo", 0.936, 2.017, 6.5], ["Mo", 3.297, 3.361, 6.5], ["Mo", 0.446, 4.706, 6.5], ["Mo", 2.807, 6.05, 6.5], ["Mo", -0.043, 7.395, 6.5], ["Mo", 2.318, 8.74, 6.5], ["Mo", 2.596, 8.561, 41.809], ["Mo", 0.235, 7.216, 41.809], ["Mo", 3.085, 5.871, 41.809], ["Mo", 0.724, 4.527, 41.809], ["Mo", 3.575, 3.182, 41.809], ["Mo", 1.214, 1.838, 41.809], ["Mo", 4.064, 0.493, 41.809], ["Mo", -0.744, 12.594, 41.809], ["Mo", 2.106, 11.25, 41.809], ["Mo", -0.255, 9.905, 41.809], ["Mo", -1.19, 7.888, 44.04], ["Mo", 1.66, 6.544, 44.04], ["Mo", -0.701, 5.199, 44.04], ["Mo", 2.149, 3.855, 44.04], ["Mo", -0.211, 2.51, 44.04], ["Mo", 2.639, 1.165, 44.04], ["Mo", -2.169, 13.266, 44.04], ["Mo", 0.681, 11.922, 44.04], ["Mo", -1.68, 10.577, 44.04], ["Mo", 1.171, 9.233, 44.04], ["Mo", -0.717, 13.115, 15.477], ["Mo", 4.33, 1.152, 15.49], ["Mo", 1.759, 2.659, 15.51], ["Mo", 1.929, 5.721, 15.517], ["Mo", -0.559, 7.218, 15.486], ["Mo", 2.061, 8.699, 15.462], ["Mo", -0.602, 10.174, 15.47], ["Mo", 1.938, 11.641, 15.475], ["Mo", 0.434, 12.116, 13.205], ["Mo", 0.073, 0.0, 13.181], ["Mo", 2.46, 1.338, 13.17], ["Mo", -0.393, 2.683, 13.173], ["Mo", 1.913, 4.034, 13.177], ["Mo", 4.194, 5.393, 13.144], ["Mo", 1.302, 6.738, 13.156], ["Mo", 3.653, 8.079, 13.185], ["Mo", 0.824, 9.424, 13.209], ["Mo", 3.232, 10.773, 13.216], ["Mo", 1.823, 11.422, 10.962], ["Mo", -1.014, 12.762, 10.958], ["Mo", 3.801, 0.661, 10.955], ["Mo", 0.951, 2.009, 10.955], ["Mo", 3.311, 3.359, 10.947], ["Mo", 0.457, 4.712, 10.944], ["Mo", 2.803, 6.066, 10.944], ["Mo", -0.064, 7.416, 10.943], ["Mo", 2.292, 8.752, 10.952], ["Mo", -0.55, 10.086, 10.962], ["N", 2.733, 4.1, 16.722], ["N", 0.197, 5.605, 16.702], ["N", 2.875, 7.145, 16.699], ["N", 0.279, 8.663, 16.718], ["N", 2.859, 10.155, 16.738], ["N", 0.217, 11.638, 16.748], ["N", 2.8, 13.108, 16.752], ["N", 2.645, 1.128, 16.749], ["N", 0.069, 2.608, 16.739], ["Ti", 3.594, 2.624, 17.962], ["Ti", 1.026, 4.116, 17.95], ["Ti", 3.67, 5.616, 17.93], ["Ti", 1.089, 7.118, 17.928], ["Ti", -1.5, 8.619, 17.944], ["Ti", 1.111, 10.122, 17.962], ["Ti", -1.495, 11.62, 17.98], ["Ti", 1.11, 13.105, 17.984], ["Ti", 0.96, 1.142, 17.974], ["N", -0.719, 4.132, 19.144], ["N", 1.919, 5.626, 19.134], ["N", -0.662, 7.12, 19.131], ["N", 1.959, 8.617, 19.138], ["N", -0.639, 10.113, 19.151], ["N", 1.972, 11.607, 19.162], ["N", -0.626, 13.1, 19.169], ["N", 4.442, 1.146, 19.167], ["N", 1.858, 2.64, 19.156], ["Ti", 0.121, 2.641, 20.397], ["Ti", 2.753, 4.139, 20.394], ["Ti", 0.174, 5.636, 20.389], ["Ti", 2.803, 7.129, 20.387], ["Ti", 0.216, 8.62, 20.39], ["Ti", 2.834, 10.112, 20.396], ["Ti", 0.237, 11.6, 20.401], ["Ti", -2.361, 13.093, 20.402], ["Ti", 2.704, 1.146, 20.399], ["N", 1.019, 4.132, 21.607], ["N", 3.648, 5.624, 21.602], ["N", 1.065, 7.117, 21.6], ["N", -1.521, 8.611, 21.603], ["N", 1.098, 10.106, 21.611], ["N", -1.496, 11.603, 21.618], ["N", 1.121, 13.097, 21.622], ["N", 0.978, 1.146, 21.621], ["N", 3.602, 2.639, 21.615], ["Ti", 1.874, 2.64, 22.835], ["Ti", -0.712, 4.131, 22.828], ["Ti", 1.912, 5.62, 22.823], ["Ti", -0.675, 7.11, 22.82], ["Ti", 1.948, 8.604, 22.82], ["Ti", -0.642, 10.099, 22.824], ["Ti", 1.979, 11.596, 22.833], ["Ti", -0.61, 13.095, 22.837], ["Ti", 4.46, 1.147, 22.836], ["N", 2.762, 4.13, 24.047], ["N", 0.176, 5.622, 24.044], ["N", 2.8, 7.114, 24.042], ["N", 0.212, 8.605, 24.042], ["N", 2.834, 10.098, 24.043], ["N", 0.243, 11.593, 24.045], ["N", -2.347, 13.089, 24.048], ["N", 2.723, 1.14, 24.049], ["N", 0.136, 2.635, 24.049], ["Ti", 3.61, 2.63, 25.268], ["Ti", 1.023, 4.125, 25.268], ["Ti", 3.649, 5.619, 25.268], ["Ti", 1.063, 7.112, 25.268], ["Ti", -1.524, 8.607, 25.268], ["Ti", 1.099, 10.1, 25.268], ["Ti", -1.491, 11.593, 25.268], ["Ti", 1.13, 13.089, 25.268], ["Ti", 0.987, 1.137, 25.268], ["N", -0.714, 4.124, 26.494], ["N", 1.91, 5.615, 26.492], ["N", -0.676, 7.108, 26.488], ["N", 1.95, 8.602, 26.487], ["N", -0.636, 10.097, 26.487], ["N", 1.986, 11.593, 26.488], ["N", -0.604, 13.089, 26.49], ["N", 4.464, 1.139, 26.492], ["N", 1.874, 2.632, 26.494], ["Ti", 0.139, 2.633, 27.716], ["Ti", 2.761, 4.127, 27.716], ["Ti", 0.174, 5.617, 27.713], ["Ti", 2.798, 7.107, 27.708], ["Ti", 0.213, 8.597, 27.701], ["Ti", 2.838, 10.09, 27.699], ["Ti", 0.25, 11.587, 27.699], ["Ti", -2.34, 13.086, 27.702], ["Ti", 2.729, 1.138, 27.711], ["N", 1.021, 4.12, 28.935], ["N", 3.649, 5.613, 28.934], ["N", 1.067, 7.106, 28.929], ["N", -1.516, 8.598, 28.921], ["N", 1.109, 10.091, 28.915], ["N", -1.482, 11.585, 28.913], ["N", 1.136, 13.08, 28.917], ["N", 0.989, 1.131, 28.924], ["N", 3.608, 2.626, 28.932], ["Ti", 1.871, 2.617, 30.145], ["Ti", -0.717, 4.108, 30.148], ["Ti", 1.912, 5.601, 30.147], ["Ti", -0.667, 7.098, 30.142], ["Ti", 1.964, 8.596, 30.138], ["Ti", -0.618, 10.091, 30.137], ["Ti", 2.001, 11.589, 30.134], ["Ti", -0.597, 13.082, 30.134], ["Ti", 4.464, 1.125, 30.139], ["N", 2.748, 4.117, 31.404], ["N", 0.167, 5.611, 31.402], ["N", 2.805, 7.105, 31.392], ["N", 0.228, 8.597, 31.38], ["N", 2.856, 10.091, 31.369], ["N", 0.265, 11.583, 31.366], ["N", -2.332, 13.076, 31.372], ["N", 2.726, 1.124, 31.384], ["N", 0.127, 2.62, 31.396], ["Ti", 3.587, 2.617, 32.59], ["Ti", 0.997, 4.119, 32.607], ["Ti", 3.626, 5.621, 32.606], ["Ti", 1.058, 7.121, 32.587], ["Ti", -1.509, 8.614, 32.574], ["Ti", 1.126, 10.096, 32.562], ["Ti", -1.469, 11.578, 32.552], ["Ti", 1.136, 13.063, 32.555], ["Ti", 0.976, 1.114, 32.571], ["N", 4.42, 4.089, 33.836], ["N", 1.885, 5.63, 33.834], ["N", -0.65, 7.137, 33.814], ["N", 2.016, 8.63, 33.797], ["N", -0.558, 10.111, 33.786], ["N", 2.052, 11.577, 33.783], ["N", -0.575, 13.045, 33.787], ["N", 4.442, 1.083, 33.796], ["N", 1.809, 2.573, 33.815], ["Mo", 2.968, 10.085, 35.044], ["Mo", 0.325, 8.577, 35.024], ["Mo", 2.862, 7.057, 35.03], ["Mo", 0.15, 5.513, 35.018], ["Mo", 2.64, 4.02, 35.052], ["Mo", 0.03, 2.539, 35.073], ["Mo", 2.694, 1.065, 35.065], ["Mo", -2.293, 13.044, 35.06], ["Mo", 0.36, 11.569, 35.058], ["Mo", -0.356, 9.911, 37.367], ["Mo", 2.5, 8.565, 37.363], ["Mo", 0.198, 7.213, 37.361], ["Mo", 3.128, 5.854, 37.395], ["Mo", 0.806, 4.511, 37.38], ["Mo", 3.664, 3.169, 37.35], ["Mo", 1.279, 1.823, 37.327], ["Mo", 4.081, 0.475, 37.321], ["Mo", -0.779, 12.578, 37.334], ["Mo", 2.03, 11.249, 37.358], ["Mo", 1.154, 9.239, 39.584], ["Mo", -1.205, 7.89, 39.592], ["Mo", 1.649, 6.536, 39.594], ["Mo", -0.695, 5.182, 39.595], ["Mo", 2.172, 3.833, 39.595], ["Mo", -0.186, 2.498, 39.585], ["Mo", 2.655, 1.163, 39.577], ["Mo", -2.166, 13.273, 39.577], ["Mo", 0.672, 11.932, 39.581], ["Mo", -1.696, 10.588, 39.583], ["Mo", 4.43, 4.177, 15.506]]}, "run_times": ["r²SCAN relaxation of a bulk crystal, in our DFT code, 2 runs (1 to 2 atoms): 5 s each on 8 vCPUs (AMD EPYC).", "r²SCAN relaxation of the bulk crystals on their common plane lattice, in our DFT code (2 atoms): 82 s on 8 vCPUs (AMD EPYC).", "search for the stack's forms with the learned potentials PET-MAD-XS and PET-MAD, 2 runs (233 atoms): 1,193 to 2,014 s each on 16 vCPUs (AMD EPYC, Intel Xeon).", "r²SCAN relaxation of the stack, in our DFT code (233 atoms): 80 s on one H200.", "r²SCAN single point of a strained bulk crystal, in our DFT code (1 atoms): 53 s on 8 vCPUs (AMD EPYC).", "r²SCAN single point, in our DFT code, 3 runs (50 to 233 atoms): 37 to 150 s each on one H200.", "r²SCAN relaxation of one of the parted halves, in our DFT code (184 atoms): 39 s on one H200.", "PBEsol relaxation of a bulk crystal, in our DFT code (1 atoms): 5 s on 8 vCPUs (AMD EPYC).", "PBEsol single point, in our DFT code, 3 runs (50 to 233 atoms): 21 to 83 s each on one H200.", "RPBE relaxation of a bulk crystal, in our DFT code (1 atoms): 5 s on 8 vCPUs (AMD EPYC).", "RPBE single point, in our DFT code, 3 runs (50 to 233 atoms): 24 to 85 s each on one H200.", "r²SCAN relaxation of one of the parted halves, in our DFT code (50 atoms): 119 s on 16 vCPUs (AMD EPYC).", "PBEsol single point of a strained bulk crystal, in our DFT code (1 atoms): 25 s on 16 vCPUs (AMD EPYC).", "RPBE single point of a strained bulk crystal, in our DFT code (1 atoms): 23 s on 16 vCPUs (AMD EPYC).", "r²SCAN transmission in our DFT code (333 atoms): 152 s on one H200.", "PBEsol transmission in our DFT code (333 atoms): 132 s on one H200.", "LAK transmission in our DFT code (333 atoms): 179 s on one H100."]}